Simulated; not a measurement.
{"formula": "K2B2S7", "space_group": "C2/c", "property": "Seebeck coefficient against doping and temperature", "of": {"carriers": "holes"}, "method": {"name": "Boltzmann equation at a constant relaxation time, on r²SCAN's bands with spin–orbit coupling", "program": "The DFT code and BoltzTraP2 26.3.1", "known_error": "In our only tests with gaps over 1 eV in r²SCAN, on three oxides and TiCoSb, whose gaps reach 2.2 eV, it fell short of all 14 measured coefficients, typically by a third. Our checks add no k-points between the lines that a note describes, so a value can occasionally be off by several times what they show, above all where many bands cross near an edge, as in a supercell."}, "notes": ["Each mass is that of one parabolic band with as many holes and the same conductivity or Seebeck coefficient.", "The values without an axis are for grains of all orientations side by side. In so low a symmetry the axes are the conductivity's principal ones, which are found anew at each doping and temperature.", "While one sign of carrier conducts, the coefficient depends on how the relaxation time changes with energy, and not on its length. The second set of values has scattering in proportion to the density of states, which in doped crystals missed measurements by more, nearly always falling short, and sometimes had the wrong sign.", "Doping only moves the Fermi level in the static crystal's bands, which is crude at 10²¹ per cm³. Phonon drag and polarons are left out, and whether the crystal can be so doped or so heated isn't calculated.", "The remaining notes are on the crystal's structure and ground state.", "The gap in r²SCAN is typically 20 to 30% too narrow, by our tests."], "caution": "Some of these results are doubtful; see the notes after them.", "values": {"net_doping_per_cm3": [1e+18, 1e+19, 1e+20, 1e+21], "seebeck_coefficient_microvolt_per_K": {"300 K": [615, 417, 226, 78], "600 K": [717, 519, 323, 143], "900 K": [774, 576, 379, 189]}, "seebeck_coefficient_with_scattering_by_density_of_states_microvolt_per_K": {"300 K": [556, 358, 164, 0], "600 K": [647, 449, 252, 68], "900 K": [708, 510, 312, 123]}, "seebeck_coefficient_by_axis_microvolt_per_K": {"best conducting": {"300 K": [611, 413, 222, 69], "600 K": [705, 507, 311, 129], "900 K": [762, 564, 366, 182]}, "second": {"300 K": [614, 417, 226, 84], "600 K": [712, 514, 318, 133], "900 K": [756, 558, 360, 165]}, "third": {"300 K": [627, 429, 235, 88], "600 K": [752, 554, 359, 188], "900 K": [820, 622, 424, 230]}}, "conductivity_over_relaxation_time_1e18_per_ohm_m_s": {"300 K": [0.0096, 0.095, 0.91, 5.8], "600 K": [0.0055, 0.054, 0.53, 4.0], "900 K": [0.0036, 0.036, 0.35, 3.0]}, "conductivity_over_relaxation_time_by_axis_1e18_per_ohm_m_s": {"best conducting": {"300 K": [0.013, 0.13, 1.3, 7.9], "600 K": [0.0072, 0.071, 0.69, 5.1], "900 K": [0.0044, 0.044, 0.43, 3.6]}, "second": {"300 K": [0.011, 0.1, 0.99, 6.5], "600 K": [0.0059, 0.059, 0.57, 4.4], "900 K": [0.0037, 0.037, 0.36, 3.0]}, "third": {"300 K": [0.0049, 0.049, 0.48, 3.1], "600 K": [0.0033, 0.033, 0.32, 2.6], "900 K": [0.0026, 0.026, 0.26, 2.3]}}, "fermi_level_below_the_valence_band_top_eV": {"300 K": [-0.12, -0.06, 0.0, 0.1], "600 K": [-0.32, -0.2, -0.08, 0.06], "900 K": [-0.55, -0.37, -0.19, 0.0]}, "conductivity_mass_in_electron_masses": {"300 K": [2.9, 3.0, 3.1, 4.9], "600 K": [5.2, 5.2, 5.3, 7.0], "900 K": [7.9, 7.9, 8.1, 9.5]}, "seebeck_mass_in_electron_masses": {"300 K": [2.6, 2.6, 2.6, 2.7], "600 K": [2.8, 2.8, 2.8, 2.9], "900 K": [2.9, 2.9, 2.9, 2.9]}, "highest_power_factor_over_relaxation_time_1e10_W_per_m_K2_s": {"300 K": 5.2, "600 K": 8.7, "900 K": 11}, "doping_at_that_power_factor_per_cm3": {"300 K": 2e+20, "600 K": 6e+20, "900 K": 1e+21}, "seebeck_coefficient_at_that_power_factor_microvolt_per_K": {"300 K": 160, "600 K": 179, "900 K": 189}, "gap_of_these_bands_eV": 2.89}, "structure": {"cell": {"a": 14.943, "b": 6.846, "c": 11.811, "beta": 123.06}, "sites": [["K", "8f", 0.1012, 0.2307, 0.0228], ["B", "8f", 0.1164, 0.2756, 0.3512], ["S", "4e", 0, 0.4552, 0.25], ["S", "8f", 0.0773, 0.02, 0.2704], ["S", "8f", 0.1368, 0.2943, 0.5253], ["S", "8f", 0.2305, 0.3769, 0.3408]], "relaxed_in": "r²SCAN", "starting_structure": "a measured one from the Crystallography Open Database"}, "ground_state": {"method": "r²SCAN", "program": "dft", "energy_above_hull_meV_per_atom": 0, "magnetic_order": "none"}, "notes_on_the_results": {"notes": ["The bands have a gap of 2.89 eV, against a gap of 2.89 eV without spin–orbit coupling.", "Within 0.3 eV of their top, the valence bands have maxima at Γ (one valley), at a point near k = (0.77, 0, −0.02) (2 valleys, 0.13 eV lower), at Γ (one valley, 0.16 eV lower), at a point near k = (0.5, 0, −0.67) (2 valleys, 0.20 eV lower) and further off at other points. Here k is in the reciprocal axes of the conventional cell. Valleys with a barrier of under 15 meV between them count as one. Where two bands cross, the interpolation can make the crossing look like a valley.", "The sums count the calculated bands' states within 1.2 eV of the band edges, with BoltzTraP2's limit on the Fermi function's argument (fd._FD_XMAX) set to 60. For the second set, our script finds the mean squared velocity at each energy in bins of 0.005 meV, on up to eight randomly shifted k-meshes.", "BoltzTraP2 interpolated the bands from 924 k-points that symmetry leaves distinct, and misses further points near the edges by about 1 meV. The crystal's lattice planes lie up to 9.9 Å apart, so each k-point near a band edge was put on a line of 12 across the zone, at right angles to those planes. As a check, the sums were repeated with lines of half as many, and with a Fourier series that is smoother from one line to the next, each time with other random shifts. That changes the given tables of Seebeck coefficients and conductivities by 5% or less, with a coefficient's size taken as at least 86 μV/K and at most 500.", "The highest power factor is sought among the dopings of 10¹⁷ to 10²¹ per cm³ that give the coefficient the carriers' own sign, and leave the Fermi level within 0.5 eV of the gap. At 900 K it is still rising at one of those limits."]}, "run_times": {"this_property": ["r²SCAN+SOC single point with band energies, 3 runs (22 atoms, 24 k-points): from 25 s (bands at 23 k-points) to 2.0 min (bands at 163 k-points) on 16 vCPUs (AMD EPYC), summing to 3.9 min.", "r²SCAN+SOC single point with band energies, 3 runs (22 atoms, 24 k-points): from 4.9 min to 8.6 min (both of those: bands at 220 k-points) on 16 vCPUs (Intel Xeon), summing to 19 min.", "BoltzTraP2, band interpolation and Boltzmann transport, 3 runs (22 atoms, 15 bands): from 18 s (924 irreducible k-points) to 22 s (855 irreducible k-points) on 4 vCPUs (AMD EPYC), summing to 62 s.", "BoltzTraP2, band interpolation and search for valleys (22 atoms, 15 bands, 269 irreducible k-points): 3 s on 4 vCPUs (Intel Xeon).", "Together these used 6.2 vCPU-hours."]}}